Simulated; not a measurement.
{"formula": "YbAgSi", "space_group": "P-62m", "property": "surface energy and work function", "of": {"face": "(1 1 -2 1)", "terminations": ["AgSi, with Yb at 0.42 Å beneath it as cut", "2 Si, with 2 Yb at 0.21 Å beneath it as cut"]}, "method": {"name": "r²SCAN on a slab", "program": "dft", "known_error": "In our r²SCAN tests on four faces of Fe and Ni, work functions were 0.25 to 1.0 eV too low, and Fe's mean surface energy matched measurement; other magnets' are untested."}, "notes": ["The slab was started in the crystal's magnetic order, and no other was tried at the face.", "Its f electrons can settle in other orbitals than the crystal's, which isn't checked directly. In our tests that moved a metal's surface energy by about 0.1 J/m², and made an oxide's far too high.", "The surface stress is rough: in our test on one face of a metal, it went from 0.8 to 1.9 N/m with the mesh and the thickness.", "The moments are sizes, for each element's outermost atoms, however deep those lie. Each is within a sphere whose radius is about 0.4 of its atom's shortest bond, so a change in that bond at the face changes the value by that alone.", "The cut breaks 13.6 Yb–Ag (3.13 to 3.32 Å), 10.6 Yb–Si (2.95 to 2.97 Å), 7.6 Ag–Si (2.68 to 2.72 Å), 6.0 Yb–Yb (3.61 Å) and 3.0 Ag–Ag (2.98 Å) bonds per nm², for the two new faces together.", "The slab's two sides differ, so its energy and stress are their means, and any pair of numbers is in the order of the terminations.", "The slab is bare and stoichiometric. A learned potential (PET-OMat) chose its cut and starting positions, from which r²SCAN relaxed it, with its middle held. A reconstruction may have been missed, and no other thickness was tried.", "The values leave out spin–orbit coupling.", "The remaining notes are on the crystal's structure and ground state.", "A real form can lie above another if it is made at high pressure or temperature. DFT can also misrank two forms, as r²SCAN puts rutile above anatase, and hcp Co above bcc.", "r²SCAN binds trivalent Yb too weakly, by about 0.6 eV for each Yb atom beyond its usual error, and divalent YbCl₂ by 0.4, in our tests against measurement. It also puts Yb's filled 4f levels too high, which narrows the gap of a compound of divalent Yb or closes it."], "caution": "The crystal's structure or ground state is in some doubt; see the notes after the results.", "values": {"mean_surface_energy_J_per_m2": 1.16, "work_function_eV": [3.97, 3.97], "mean_tensile_surface_stress_averaged_over_directions_N_per_m": 0.7, "outer_atoms_move_out_from_slab_middle_A": [{"Si": -0.07, "Ag": -0.18}, {"Si": -0.04}], "moment_within_spheres_of_topmost_atoms_μB": [{"Yb": 0.17}, {"Yb": 0.27}], "their_moment_within_spheres_in_the_crystal_μB": [{"Yb": 0.4}, {"Yb": 0.4}]}, "structure": {"cell": {"a": 6.981, "c": 4.219}, "sites": [["Yb", "3f", 0.4232, 0, 0], ["Ag", "3g", 0.7538, 0, 0.5], ["Si", "1a", 0, 0, 0], ["Si", "2d", "1/3", "2/3", 0.5]], "relaxed_in": "r²SCAN", "starting_structure": "a measured one from the Crystallography Open Database", "slab": {"atoms": 36, "thickness_A": 10.8, "surface_cell": {"a": 8.16, "b": 8.16, "gamma": 95.7}}}, "ground_state": {"method": "r²SCAN", "program": "dft", "energy_above_hull_meV_per_atom": 19, "magnetic_order": "ferromagnetic", "kind_of_order_is_decided_in_this_method": false}, "notes_on_the_results": {"notes": ["The remaining notes are on the crystal's structure and ground state.", "Another structure of this formula, one built by analogy with a form of YbAgSn, in space group P-6m2, lies 16 meV per atom below the crystal.", "The magnetic order is undecided, since the lowest states are too close to rank with confidence. DFT often gives a metal weak moments that the real one lacks, so this one's may not be real.", "Spin–orbit coupling takes the ground state's density of states at the Fermi level from 1.74 to 2.17 per eV per atom. So large a change may come from a sharp peak, and is then unreliable.", "Spin–orbit coupling takes the ground state's largest spin moment from 0.40 to 0.25 μB."]}, "run_times": {"this_property": ["The learned potential PET-OMat, first guess at the structure, which DFT may not use (9 atoms): 10 s on 4 vCPUs (AMD EPYC).", "The learned potential PET-OMat, screening and relaxations of candidate slabs, 3 runs (at most 96 atoms): from 25 s (1 face) to 2.3 min (11 faces) on 16 vCPUs (AMD EPYC), summing to 3.4 min.", "r²SCAN relaxation in a fixed cell, 5 runs (spin-polarised, cell with vacuum, 5 steps): from 73 s (27 atoms, 36 k-points) to 5.6 min (36 atoms, 30 k-points) on 16 vCPUs (AMD EPYC), summing to 16 min.", "r²SCAN single point, 9 runs (spin-polarised): from 22 s (9 atoms, 1,024 k-points) to 6.0 min (36 atoms, 56 k-points, cell with vacuum) on 16 vCPUs, summing to 23 min.", "Together these used 11 vCPU-hours.", "These runs were for 5 cuts of its faces together."]}}